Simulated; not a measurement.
{"formula": "MgMoO4·H2O", "space_group": "P-1", "property": "electronic permittivity and Born charges", "method": {"name": "HSE06 perturbation theory, with the ions held, on the structure from r²SCAN", "program": "dft", "known_error": "In our tests of HSE06 on 19 crystals without moments, the electronic permittivity was typically 2% from the measured one, and at worst 35% too low, but no tested crystal was molecular or hydrogen-bonded."}, "notes": ["The indices and the reflectance, at normal incidence, hold well below the gap and above the vibrations, and the polarisability is by Clausius and Mossotti's relation. A single permittivity is a mean over directions, and the single index and the reflectance follow from the mean electronic permittivity. The principal indices are listed lowest first, and the birefringence is their spread.", "Tensors have x along a and y in the plane of a and b, and a Born tensor is that of the atom at its site's listed position, with a row for each direction of the field. An element's sites are numbered in the structure's order.", "The structure's stability wasn't tested in HSE06.", "The remaining notes are on the crystal's structure and ground state.", "In a wide-gap oxide of Ti, V, Nb, Ta, Mo or W, the gap in r²SCAN is typically 0 to 15% below the measured edge of absorption, by our tests."], "structure": {"cell": {"a": 5.656, "b": 5.832, "c": 6.889, "alpha": 100.8, "beta": 95.12, "gamma": 106.34}, "sites": [["Mg", "2i", 0.1405, 0.2092, 0.1937], ["Mo", "2i", 0.2449, 0.3787, 0.7489], ["O", "2i", 0.1202, 0.1386, 0.8758], ["O", "2i", 0.1428, 0.2687, 0.4944], ["O", "2i", 0.1425, 0.6342, 0.8303], ["O", "2i", 0.4085, 0.0295, 0.2173], ["O", "2i", 0.4243, 0.5292, 0.2066], ["H", "2i", 0.3691, 0.8525, 0.1895], ["H", "2i", 0.424, 0.9057, 0.8126]], "relaxed_in": "r²SCAN", "starting_structure": "a measured one from the Crystallography Open Database"}, "values": {"electronic_permittivity": 2.77, "refractive_index": 1.67, "principal_refractive_indices": [1.642, 1.669, 1.685], "birefringence": 0.043, "reflectance_below_the_gap": 0.062, "electronic_polarisability_Å3_per_formula_unit": 9.39, "electronic_permittivity_tensor": [[2.74, -0.01, 0.05], [-0.01, 2.83, -0.01], [0.05, -0.01, 2.75]], "born_charges_e": [{"site": "Mg", "mean": 2.62, "tensor": [[2.61, 0.32, 0.03], [-0.02, 2.6, -0.18], [-0.26, -0.08, 2.67]]}, {"site": "Mo", "mean": 3.88, "tensor": [[3.79, -0.04, 0.25], [-0.09, 3.85, 0.04], [0.25, -0.04, 4.0]]}, {"site": "O1", "mean": -1.83, "tensor": [[-1.08, -0.5, 0.16], [-0.51, -2.77, 0.84], [0.27, 0.76, -1.64]]}, {"site": "O2", "mean": -1.46, "tensor": [[-0.72, -0.08, -0.28], [-0.04, -0.71, -0.18], [-0.23, -0.24, -2.96]]}, {"site": "O3", "mean": -1.65, "tensor": [[-1.86, 0.97, 0.28], [0.95, -2.12, -0.47], [0.26, -0.32, -0.98]]}, {"site": "O4", "mean": -1.06, "tensor": [[-0.99, 0.12, -0.02], [-0.1, -1.33, 0.02], [0, 0, -0.85]]}, {"site": "O5", "mean": -1.59, "tensor": [[-2.66, -0.6, -0.47], [-0.4, -1.07, -0.09], [-0.42, -0.06, -1.04]]}, {"site": "H1", "mean": 0.54, "tensor": [[0.51, -0.29, 0.03], [-0.07, 0.69, 0.06], [0.06, -0.02, 0.42]]}, {"site": "H2", "mean": 0.55, "tensor": [[0.4, 0.1, 0.02], [0.27, 0.88, -0.04], [0.07, 0, 0.37]]}]}, "ground_state": {"method": "r²SCAN", "program": "dft", "energy_above_hull_meV_per_atom": 0, "magnetic_order": "none"}, "run_times": {"this_property": ["HSE06 single point (18 atoms, 12 k-points): 11 s on 16 vCPUs (AMD EPYC).", "HSE06 DFPT permittivity and Born charges with their ground state (18 atoms, 12 k-points, further k-points of its own for the field's response): 37 s on 16 vCPUs (AMD EPYC).", "Together these used 13 vCPU-minutes."]}}